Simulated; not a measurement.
{"formula": "Ba2SeS", "space_group": "R-3m", "property": "point defect", "of": {"defect": "N on S's site"}, "method": {"name": "r²SCAN+rVV10 supercell at one k-point, searched from several starting structures in PBEsol, corrected for its size, and set against HSE06's band edges", "program": "VASP 6.6.1, with our DFT code for the band edges and the permittivity, our DFT code for the search for higher spins, and pydefect 0.10.1 for the correction", "known_error": "Twenty-four acceptors' levels were 0.26 eV from measured ones on average, and mostly too deep; formation energies were 0.5 eV off for Schottky and Frenkel pairs, nearly all in halides, and a like calculation of neutral oxygen vacancies was 0.8 eV off."}, "notes": ["Charges from +3 to −1 were calculated, in a supercell of 48 atoms whose images lie 12.2 Å apart. There, at one mean-value k-point, away from Γ, VASP relaxed 19 defect structures with PBEsol, and then, with r²SCAN+rVV10, the best at each charge that the defect held. A relaxation stops, often at its first step in the second functional, once it is predicted to gain under 4 meV more in the first or 8 meV in the second, and that gain is counted. One that runs out of steps may have up to 50 meV left. The size correction (after Kumagai and Oba) uses a static permittivity of 12.3 to 12.4 by axis.", "The remaining notes are on the crystal's structure and ground state.", "The gap in r²SCAN+rVV10 is typically 20 to 30% too narrow, by our tests."], "caution": "Some of these results are doubtful; see the notes after them.", "structure": {"cell": {"a": 4.595, "c": 22.526}, "sites": [["Ba", "6c", 0, 0, 0.2473], ["Se", "3a", 0, 0, 0], ["S", "3b", 0, 0, 0.5]], "relaxed_in": "r²SCAN+rVV10", "starting_structure": "a calculated one from the Alexandria database"}, "values": {"host_band_gap_eV": 2.9, "stable_charges": null, "transition_levels": [{"charges": "+3/+2", "above_valence_band_eV": null, "below_conduction_band_eV": null}, {"charges": "+2/+1", "above_valence_band_eV": null, "below_conduction_band_eV": null}, {"charges": "+1/0", "above_valence_band_eV": null, "below_conduction_band_eV": null}, {"charges": "0/-1", "above_valence_band_eV": 1.82, "below_conduction_band_eV": 1.08}], "formation_energy_with_fermi_level_at_valence_band_top_eV": {"+3": null, "+2": null, "+1": null, "0": 1.66, "-1": 3.48}, "formation_energy_with_fermi_level_in_mid_gap_eV": 1.66, "growth_for_these_energies": {"favours_the_defect": "most", "chemical_potentials_from_elements_at_0_K_eV": {"N": -1.03, "S": -4.43}, "in_equilibrium_with": ["N₂ gas at 1000 K and 1 bar", "solid BaS from the Materials Project", "solid Ba₁₂N₇ from our own calculations"]}, "unpaired_electrons": {"+3": null, "+2": null, "+1": 0, "0": 1, "-1": 0}, "capture_of_a_carrier": {"charge_before": -1, "captures": "hole", "zero_phonon_line_eV": 1.82, "relaxation_energy_eV": 0.58, "mean_phonon_energy_meV": 16, "huang_rhys_factor": 35.8, "classical_barrier_to_nonradiative_capture_eV": 0.65, "emission_peak_if_radiative_eV": 1.24, "emission_width_at_300_K_eV": 0.42}}, "ground_state": {"method": "r²SCAN+rVV10", "program": "our DFT code", "energy_above_hull_meV_per_atom": 4, "magnetic_order": "none"}, "notes_on_the_results": {"notes": ["Aligned by the mean electrostatic potential, HSE06's valence-band top lies 0.35 eV below r²SCAN+rVV10's, and its conduction-band bottom 0.28 eV above r²SCAN+rVV10's, whose gap is 2.27 eV with the supercell's settings. Unless it is said below, a deep level stays put while those edges move, so its depth changes by that edge's shift.", "At a charge of −1, it has 6 Ba at 2.93 to 2.97 Å, where S had 6 Ba at 3.21 Å. At a charge of 0, with one unpaired electron and 95% of the atoms' spin on one N, it has 6 Ba at 3.06 to 3.11 Å, where S had 6 Ba at 3.21 Å. At a charge of +2, with one unpaired electron and 70% of the atoms' spin on one N, it has 1 S at 1.66 Å and 2 Ba at 2.64 to 2.70 Å, where S had 6 Ba at 3.21 Å (of which 4 Ba are now 4.14 to 6.22 Å away), and lies 3.3 Å off the site. At a charge of +3, with two unpaired electrons and 63% of the atoms' spin on one N, it has 1 S at 1.58 Å and 2 Ba at 2.76 Å, where S had 6 Ba at 3.21 Å (of which 4 Ba are now 4.62 to 6.28 Å away), and lies 3.3 Å off the site.", "These energies put the crystal 4 meV per atom above its competing phases of other formulas, which is within the functional's error, so it is taken as level with them, which narrows the chemical potentials' range or fixes them.", "Where a closed shell's last filled and first empty orbitals lay close in energy and were at least partly localised, our DFT code relaxed it in r²SCAN+rVV10 both without spin and as a triplet. For the charge of +3, where they lay 0.01 eV apart, the triplet was then relaxed in VASP too, and there it lies 0.80 eV lower than the closed shell, and so takes its place. No state with opposed spins and no net moment was sought.", "At a charge of −1 the defect can capture a hole from the valence-band top, which frees 1.82 eV. The atoms then move, by 4.1 amu^½ Å in mass-weighted distance, and give 0.58 eV to phonons, so the emission peaks at 1.24 eV. Of that relaxation, 0.23 eV is the correction for the cell's size, mostly for the ions' polarisation beyond it. The motion and its forces are only those within the cell. By the forces that set off that motion, the phonons' mean energy is 16 meV, and so the Huang–Rhys factor is 36. That makes the band 0.23 eV wide at half its height in the cold, and 0.42 eV at 300 K. The two states' parabolas cross 0.65 eV up, which is the classical barrier to capture without light. Any error in HSE06's gap passes into these energies. Stiff modes rule the phonons' mean energy, so the Huang–Rhys factor is a lower bound. In our tests in GaN, this method's emission peaks were 0.15 to 0.9 eV too low.", "The closed shell at a charge of +1 came out unstable beside a stable open one, from whose structure it wasn't started. So a lower form or spin of it may have been missed, and its energy and levels aren't settled.", "These numbers aren't settled, and are only for information. With the Fermi level at the valence-band top, the formation energy came out at 1.23 eV at a charge of +1.", "N₂ is taken as no richer than at 1000 K and 1 bar, and all else is at 0 K. With the Fermi level near enough to the valence-band top its energy is below zero, so it would form until it had pushed the Fermi level back.", "Its structure at a charge of +1 isn't described here, and may differ by bonds that are broken or made. Each charge's spin was chosen at a k-point that splits degenerate levels, and in PBEsol unless another came close there or a triplet was run as above, so a higher one may be the true one. At a charge of +2 and +3 it has moved so far that it is really an interstitial beside a vacancy. Only the nearest neighbours are listed, so longer bonds may be left out. HSE06 often makes so wide a gap too narrow, by a few tenths of an eV or, in the widest, by over 2 eV, so levels may lie further from one edge or both than is given, and one just inside the true gap may be missed. The edges' error also passes into the formation energies of charged states, and of those with a shallow or localised carrier.", "With two or more holes, this defect may have a lower structure than the search found, since the atoms around it can then bond or move in more ways than were tried. So the values that this is likeliest to change aren't given, and the others are for the structures that were found."]}, "run_times": {"this_property": ["Our DFT code, r²SCAN single point, 2 runs (4 atoms): 4 s (64 k-points) and 5 s (256 k-points) on 4 vCPUs (AMD EPYC).", "Our DFT code, r²SCAN single point with band energies, 2 runs (4 atoms, 64 k-points): 5 s (bands at 9 k-points) and 6 s (bands at 48 k-points) on 4 vCPUs (AMD EPYC).", "Our DFT code, HSE06 single point (4 atoms, 64 k-points): 10 s on 16 vCPUs (Intel Xeon).", "Our DFT code, r²SCAN single point with band energies (4 atoms, 196 k-points, bands at 4 k-points): 10 s on 4 vCPUs (Intel Xeon).", "Our DFT code, r²SCAN DFPT Γ-point phonons, permittivity and Born charges with their ground state (4 atoms, 108 k-points, further k-points of its own for the field's response): 57 s on 4 vCPUs (Intel Xeon).", "pydefect, finite-size charge corrections, 23 runs: 1 to 4 s each on 4 vCPUs (AMD EPYC), summing to 49 s.", "Our DFT code, r²SCAN+rVV10 relaxation of a supercell's atoms, to compare its spins, 2 runs (48 atoms, 1 k-point, 3 steps): 2.3 min and 4.2 min (spin-polarised) on 4 vCPUs (Intel Xeon).", "Its runs, timed or not, include those on the perfect crystal, and any on an element, but not those behind its hull of competing phases."]}}